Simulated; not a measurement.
{"formula": "MgCuAgAu", "space_group": "F-43m", "property": "Bader charges", "method": {"name": "r²SCAN, with Bader's analysis of the density", "program": "our DFT code", "known_error": "In our tests on over 100 crystals, our DFT code's and VASP's mean charges of an element differed by 0.01 e in the median, and by about 0.3 e at most, in perchlorates, where our DFT code's match a calculation with all the electrons."}, "notes": ["A Bader charge is not an oxidation state: in a salt it's usually smaller, and in an alloy it also counts how the atoms share the space.", "Our own script averages the atoms' charges, and gives any maximum of the density on a bond between two like atoms of a non-metal or metalloid to those atoms.", "Electrons between the atoms, as in an electride, count as an atom's unless the density has a maximum there.", "The values leave out spin–orbit coupling."], "values": {"mean_charges_e": {"Mg": 1.61, "Cu": 0.09, "Ag": -0.47, "Au": -1.23}, "mean_basin_volumes_Å3": {"Mg": 5.5, "Cu": 13.2, "Ag": 19.8, "Au": 24.7}}, "structure": {"cell": {"a": 6.323}, "sites": [["Mg", "4a", 0, 0, 0], ["Cu", "4b", 0.5, 0.5, 0.5], ["Ag", "4c", 0.25, 0.25, 0.25], ["Au", "4d", 0.75, 0.75, 0.75]], "relaxed_in": "r²SCAN", "starting_structure": "a calculated one from the Alexandria database"}, "ground_state": {"method": "r²SCAN", "program": "our DFT code", "energy_above_hull_meV_per_atom": 91, "magnetic_order": "none"}, "run_times": {"this_property": ["Our DFT code, r²SCAN single point with Bader charges (4 atoms, 15×15×15 k-mesh): 11 s on 4 vCPUs (AMD EPYC)."]}}